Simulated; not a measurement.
{"reaction": "Ba(nacnac)2 → Ba(nacnac) + nacnac", "what": "Loss of nacnac from bis(N,N'-dimethyl-2,4-pentanediiminato)barium as a radical, in the gas", "ligands": {"nacnac": "N,N'-dimethyl-2,4-pentanediiminato"}, "about": "Each species is calculated as one uncharged molecule in vacuum, in its lowest form found, whatever its form in a real solid, liquid or vapour. Molecules are chosen to fill series, and some have never been made.", "series": ["Loss of nacnac from M(nacnac)2 as a radical, in the gas", "Loss of X from BaX2 as a radical, in the gas"], "method": {"program": "The DFT code, in Gaussian basis sets, with all electrons and scalar relativity (X2C).", "structures": "Shapes, conformers and spins were searched with the learned potential OrbMol-v2. The lowest few of each spin were then relaxed in PBE0-D3(BJ), which also gave the harmonic vibrations. That used x2c-TZVPPall on C and H, and the energies' basis on other atoms.", "energies": "Single points on those structures, each with a search for lower electronic states, in x2c-TZVPPall (quadruple zeta from K on) with added diffuse functions, and with no counterpoise correction. Open shells are unrestricted, and so is a singlet where that lowers it. Each species has the spin that is lowest in ωB97M-V, which is the main method. ωB97M(2) is a double hybrid.", "thermal_terms": "An ideal gas at 1 bar, of rigid rotors with PBE0-D3(BJ)'s unscaled harmonic vibrations. The entropy of modes under about 100 cm⁻¹ is damped by Grimme's formula. Only one conformer counts, so entropies and free energies of floppy molecules are rough. All the methods share these terms, and the spin–orbit shift.", "charges_and_bond_orders": "Intrinsic charges and spin populations come from the DFT code's own form of intrinsic atomic orbitals, and bond orders are Wiberg–Mayer indices in similar orbitals.", "spin_orbit_coupling": "Its shift is that of self-consistent two-component PBE0, in a triple-zeta basis with spin–orbit core potentials on heavy atoms. A light degenerate radical has its first-order lowering instead, and a free F, Cl or Br atom has its hydride's shift plus that lowering (an atom's from the DFT code's built-in PBE atom)."}, "check_against_measurements": "This reaction counts as unchecked, as the check had too few cases like it. On 36 measured main-group bond enthalpies (nearly all to H, halogens or alkyls, and none of them to Ga or In), ωB97M-V is off by a mean of 10 kJ/mol (3.1%), and passes the marks that were set beforehand.", "check_of_the_search": "Of 139 random reactions that were searched again, with 2.5 times the effort and other random starts, 0 of 263 species and 2 of 32 saddles came out over 4 kJ/mol lower. The largest fall in a barrier was 41 kJ/mol (13%). The reaction enthalpies moved by a mean of 0.1 kJ/mol (0.04%). That leaves out 1 whose repeat hadn't ended.", "products_less_reactants": {"enthalpy_at_298_K_kJ_per_mol": {"ωB97M-V": 375.1, "PBE0-D3(BJ)": 355.4, "r²SCAN-D4": 350.8, "ωB97M(2)": 365.9}, "agreement": "The 4 values agree on its sign. They span 24 kJ/mol, or 6% of ωB97M-V's.", "its_parts_kJ_per_mol": {"ωB97M-V electronic energy": 381.8, "spin–orbit shift": 0.2, "PBE0-D3(BJ) zero-point energy": -5.8, "heating to 298 K": -1.1}, "PBE0-D3(BJ)_entropy_at_298_K_J_per_mol_K": 201, "ωB97M-V_Gibbs_energy_at_1_bar_kJ_per_mol": {"298 K": 315, "500 K": 272, "700 K": 229}, "D3(BJ)_dispersion's_part_of_PBE0's_value_kJ_per_mol": 22.0}, "the_broken_bond_in_PBE0-D3(BJ)": {"ligand": "nacnac", "binds": "by 2 of its 2 possible donor atoms", "distances_Å": {"Ba–N": [2.589, 2.664]}, "sum_of_those_bonds'_orders": 0.3, "ligand's_intrinsic_charge_e": -0.93, "ligand's_Bader_charge_e": -0.79, "electronic_energy_to_part_the_unrelaxed_fragments_kJ_per_mol": 406, "their_relaxation_afterwards_kJ_per_mol": {"the rest": -5, "the ligand": -41}}, "ceilings_on_the_rate": {"method": "A rough ceiling, as no path was searched: the equilibrium constant, times the rate at which the two products would rejoin if every collision of hard spheres 5 Å across did so, and at most kT/h. A barrier to rejoining, a change of spin or the need to line up makes the real rate lower, perhaps by powers of ten. It's the forward rate alone, in the high-pressure limit, so a small molecule at a reactor's pressure can be far slower, and a surface far faster. The rates aren't checked against measurements, and an error of 10 kJ/mol changes one 8-fold at 300 °C. The methods share their entropies, whose error can be tenfold too, and isn't in the spread.", "200 °C": {"log10_of_the_rate_per_s": {"ωB97M-V": -21.1, "PBE0-D3(BJ)": -18.9, "r²SCAN-D4": -18.4, "ωB97M(2)": -20.0}, "spread_across_methods_in_powers_of_ten": 2.7, "in_ωB97M-V": {"set_by": "the products' parting", "ΔH_kJ_per_mol": 373, "log10_of_the_prefactor_of_exp(−ΔH/RT)_per_s": 20.1}}, "300 °C": {"log10_of_the_rate_per_s": {"ωB97M-V": -13.8, "PBE0-D3(BJ)": -12.0, "r²SCAN-D4": -11.6, "ωB97M(2)": -13.0}, "spread_across_methods_in_powers_of_ten": 2.2, "in_ωB97M-V": {"set_by": "the products' parting", "ΔH_kJ_per_mol": 372, "log10_of_the_prefactor_of_exp(−ΔH/RT)_per_s": 20.1}}, "400 °C": {"log10_of_the_rate_per_s": {"ωB97M-V": -8.7, "PBE0-D3(BJ)": -7.2, "r²SCAN-D4": -6.8, "ωB97M(2)": -8.0}, "spread_across_methods_in_powers_of_ten": 1.9, "in_ωB97M-V": {"set_by": "the products' parting", "ΔH_kJ_per_mol": 370, "log10_of_the_prefactor_of_exp(−ΔH/RT)_per_s": 20.0}}}, "species": [{"species": "Ba(nacnac)2", "name": "bis(N,N'-dimethyl-2,4-pentanediiminato)barium", "formula": "C14H26BaN4", "spin": "singlet", "starts_relaxed": {"by the learned potential": 32, "by DFT, until clearly higher": 3}, "in_PBE0-D3(BJ)": {"bonds_to_the_centre": [{"ligand": "nacnac", "count": 2, "binds": "by 2 of its 2 possible donor atoms", "distances_Å": {"Ba–N": [2.589, 2.664]}, "sum_of_those_bonds'_orders": 0.3, "ligand's_intrinsic_charge_e": -0.93}], "angles_degrees": {"N–Ba–N": [70, 104, 105, 173]}, "centre's_charge_e": {"intrinsic": 1.87, "Bader": 1.58}, "dipole_moment_D": 2.9, "highest_filled_level_eV": -4.73, "orbital_gap_eV": 4.09, "zero_point_energy_kJ_per_mol": 1005.4, "entropy_at_298_K_J_per_mol_K": 703, "strongest_harmonic_infrared_bands_[cm⁻¹,km/mol]": [[1426, 558], [1544, 975], [1577, 435], [1622, 824], [2963, 241]], "atoms_Å": "Ba 0.000 0.000 0.000; C -2.595 3.818 2.096; C -1.924 2.474 1.964; N -1.263 2.181 0.864; C -1.175 3.182 -0.167; C -2.054 1.617 3.070; C -1.504 0.345 3.307; C -1.789 -0.242 4.666; N -0.772 -0.334 2.449; C -0.231 -1.608 2.866; H -1.861 4.626 2.026; H -3.315 3.977 1.289; H -3.116 3.912 3.046; H -2.147 3.477 -0.586; H -0.669 4.103 0.151; H -0.585 2.797 -1.013; H -2.639 2.017 3.887; H -2.276 -1.217 4.577; H -2.429 0.410 5.255; H -0.861 -0.404 5.219; H 0.418 -1.537 3.748; H 0.394 -2.026 2.066; H -1.001 -2.358 3.090; C 3.227 -3.741 -1.138; C 2.741 -2.375 -0.725; N 1.451 -2.158 -0.578; C 0.546 -3.258 -0.785; C 3.743 -1.412 -0.513; C 3.648 -0.084 -0.060; C 4.961 0.629 0.138; N 2.523 0.548 0.202; C 2.596 1.897 0.717; H 4.309 -3.767 -1.238; H 2.932 -4.496 -0.404; H 2.785 -4.042 -2.092; H 0.569 -3.670 -1.803; H -0.489 -2.928 -0.614; H 0.706 -4.099 -0.095; H 4.751 -1.760 -0.688; H 5.802 0.001 -0.147; H 5.089 0.921 1.184; H 5.000 1.550 -0.451; H 3.152 1.972 1.660; H 3.051 2.608 0.015; H 1.586 2.268 0.933"}}, {"species": "Ba(nacnac)", "name": "(N,N'-dimethyl-2,4-pentanediiminato)barium", "formula": "C7H13BaN2", "spin": "doublet", "⟨S²⟩_in_ωB97M-V": 0.75, "starts_relaxed": {"by the learned potential": 24, "by DFT, until clearly higher": 1}, "in_PBE0-D3(BJ)": {"bonds_to_the_centre": [{"ligand": "nacnac", "count": 1, "binds": "by 2 of its 2 possible donor atoms", "distances_Å": {"Ba–N": [2.545, 2.545]}, "sum_of_those_bonds'_orders": 0.35, "ligand's_intrinsic_charge_e": -0.99}], "angles_degrees": {"N–Ba–N": [71]}, "centre's_charge_e": {"intrinsic": 0.98, "Bader": 0.81}, "centre's_intrinsic_spin_population": 0.95, "dipole_moment_D": 1.64, "highest_filled_level_eV": -2.81, "orbital_gap_eV": 1.72, "zero_point_energy_kJ_per_mol": 503.2, "entropy_at_298_K_J_per_mol_K": 468, "strongest_harmonic_infrared_bands_[cm⁻¹,km/mol]": [[1534, 179], [1584, 179], [1622, 434], [2965, 102], [3019, 226]], "atoms_Å": "Ba 0.000 0.000 0.000; C 2.868 1.481 -3.762; C 2.438 1.244 -2.339; N 1.276 0.665 -2.099; C 0.459 0.279 -3.224; C 3.334 1.669 -1.348; C 3.228 1.594 0.049; C 4.387 2.154 0.829; N 2.200 1.074 0.694; C 2.232 1.066 2.137; H 2.145 2.111 -4.286; H 2.922 0.539 -4.313; H 3.841 1.963 -3.807; H 0.935 -0.463 -3.876; H 0.150 1.124 -3.851; H -0.473 -0.188 -2.870; H 4.242 2.124 -1.715; H 5.157 2.546 0.169; H 4.834 1.387 1.465; H 4.056 2.959 1.491; H 2.277 2.068 2.579; H 3.062 0.481 2.552; H 1.314 0.605 2.531"}}, {"species": "nacnac", "name": "the neutral radical of the N,N'-dimethyl-2,4-pentanediiminato ligand", "formula": "C7H13N2", "smiles": "C[N]C(C)=CC(C)=NC", "spin": "doublet", "⟨S²⟩_in_ωB97M-V": 0.799}], "run_times": ["search over shapes, conformers and spins, with the learned potential OrbMol-v2, 3 runs (22 to 45 atoms): 55 to 254 s each on 4 vCPUs (AMD EPYC).", "PBE0-D3(BJ) relaxations and vibrations, in the DFT code (45 atoms): 533 s on 32 vCPUs (AMD EPYC).", "single points in four functionals, with PBE0's charges and bond orders, in the DFT code (45 atoms): 167 s on 32 vCPUs (AMD EPYC).", "PBE0-D3(BJ) relaxations and vibrations, in the DFT code (23 atoms): 237 s on 16 vCPUs (AMD EPYC).", "single points in four functionals, with PBE0's charges and bond orders, in the DFT code (23 atoms): 396 s on 16 vCPUs (AMD EPYC).", "PBE0-D3(BJ) relaxations and vibrations, in the DFT code (22 atoms): 94 s on 8 vCPUs (AMD EPYC).", "single points in four functionals, with PBE0's charges and bond orders, in the DFT code (22 atoms): 58 s on 8 vCPUs (AMD EPYC).", "PBE0 single points without and with spin–orbit coupling, in the DFT code (45 atoms): 20 s on 16 vCPUs (AMD EPYC).", "PBE0 single points without and with spin–orbit coupling, in the DFT code, 2 runs (22 to 23 atoms): 46 to 117 s each on 8 vCPUs (AMD EPYC).", "PBE0-D3(BJ) single points of the two unrelaxed fragments, in the DFT code (23 atoms): 15 s on 16 vCPUs (AMD EPYC)."]}